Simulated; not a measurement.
{"formula": "Mg3Au", "space_group": "P6_3/mmc", "property": "electric field gradients and quadrupole couplings", "method": {"name": "r²SCAN", "program": "dft", "known_error": "These runs use's own PAW data, which differ from the ground state's."}, "notes": ["The gradients are for atoms at rest. Vzz is the tensor's principal value of largest size. A coupling is the size of eQVzz/h, for the isotope's tabulated quadrupole moment Q (Stone, IAEA, INDC(NDS)-0833, 2021). A site's number counts its element's sites in the structure's order.", "Spin–orbit coupling is left out, which can move the gradients at and beside Au. In our tests it moved some heavy elements' by next to nothing, and Bi's in Bi₂Se₃ by over half.", "The remaining notes are on the crystal's structure and ground state.", "A real form can lie above another if it is made at high pressure or temperature. DFT can also misrank two forms, as r²SCAN puts rutile above anatase, and hcp Co above bcc."], "caution": "Some of these results are doubtful; see the notes after them.", "structure": {"cell": {"a": 4.675, "c": 8.461}, "sites": [["Mg", "2b", 0, 0, 0.25], ["Mg", "4f", "1/3", "2/3", 0.5771], ["Au", "2c", "1/3", "2/3", 0.25]], "relaxed_in": "r²SCAN", "starting_structure": "a calculated one from the Materials Project"}, "values": {"sites": {"Mg1": {"Vzz_1e21_V_per_m2": 3.11, "asymmetry": 0.0, "isotope": "25Mg", "quadrupole_coupling_size_MHz": 15.0, "highest_NQR_line_MHz": 4.49}, "Mg2": {"Vzz_1e21_V_per_m2": -1.29, "asymmetry": 0.0, "isotope": "25Mg", "quadrupole_coupling_size_MHz": 6.22, "highest_NQR_line_MHz": 1.87}, "Au": {"Vzz_1e21_V_per_m2": -6.51, "asymmetry": 0.0, "Vzz_axis": "along c (towards a neighbouring Mg)", "isotope": "197Au", "quadrupole_coupling_size_MHz": 86.2, "highest_NQR_line_MHz": 43.1}}}, "ground_state": {"method": "r²SCAN", "program": "dft", "energy_above_hull_meV_per_atom": 19, "magnetic_order": "none"}, "notes_on_the_results": {"notes": ["By Löwdin's projections in the DFT code, Au's d orbitals hold 9.81 electrons, and dxy + dx²−y² − (dxz + dyz)/2 − dz² is 0.00, with z along the axis of Vzz. These counts move charge from anions to cations, so they compare only between sites with like neighbours, and to about 0.03 electron. A positive imbalance makes Vzz more positive, but uneven p orbitals, which aren't counted, often outweigh it.", "The gradient at Au is less sure than the known error says. Those of linear gold(I) were 11 to 38% too small, and those of square-planar gold(III) up to 1.9 mm/s off, most of all where the measured one is near zero.", "At Mg1 and Mg2, a coarser mesh of k-points may change the gradient by up to a quarter, or by 0.04 × 10²¹ V/m² where it is small.", "The remaining notes are on the crystal's structure and ground state.", "The crystal lies 19 meV per atom above another structure of this formula, a measured one (COD 1510235) in space group P-3c1."]}, "run_times": {"this_property": ["r²SCAN single point with electric field gradients (8 atoms, 3,000 k-points): 74 s on 4 vCPUs (Intel Xeon).", "r²SCAN single point with electric field gradients on a coarser k-mesh as a check (8 atoms, 1,568 k-points): 49 s on 4 vCPUs (Intel Xeon).", "r²SCAN single point (8 atoms, 726 k-points): 11 s on 4 vCPUs (AMD EPYC).", "Together these used 8.9 vCPU-minutes."]}}